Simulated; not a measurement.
{"formula": "ZnGeAs2", "space_group": "I-42d", "property": "core-level binding energy in X-ray photoemission", "of": {"line": "Ge 3d5/2"}, "method": {"name": "HSE06 without the valence electrons' spin–orbit coupling, with a core electron taken out of one atom in a supercell of 64 atoms, and the valence electrons relaxed (ΔSCF)", "program": "dft", "known_error": "In our tests without moments, this calculation in HSE06 put 15 measured lines of elements past Ti too low by 0.4 to 2.8 eV, so only differences between one element's crystals should be set against measurements."}, "notes": ["The hole leaves the supercell charged. The DFT code adds 0.14 eV for its periodic images, with the electrons' permittivity of 13.3 to 13.9 that it gives in r²SCAN.", "Counted from the valence band's top, an energy tells as much of that top as of the atom's charge, and a spectrum that is counted from the Fermi level would lie higher.", "The energies are the calculation's own, with no measured line to set their scale. In the supercell, the DFT code's search for a lower state of the electrons was off. Satellites, vibrations and surfaces are left out."], "caution": "The crystal's structure or ground state is in some doubt; see the notes after the results.", "values": {"binding_energy_from_the_valence_band_top_eV": 29.38, "counted_from": "the valence band's top"}, "structure": {"cell": {"a": 5.673, "c": 11.199}, "sites": [["Zn", "4a", 0, 0, 0], ["Ge", "4b", 0, 0, 0.5], ["As", "8d", 0.2511, 0.25, 0.125]], "relaxed_in": "r²SCAN", "starting_structure": "a measured one from the Crystallography Open Database"}, "ground_state": {"method": "r²SCAN", "program": "dft", "energy_above_hull_meV_per_atom": 0, "magnetic_order": "none"}, "notes_on_the_results": {"notes": ["The same calculation in plain r²SCAN gives 30.40 eV. Part of that difference is the core's own, and alike in all of the element's crystals.", "The remaining notes are on the crystal's structure and ground state.", "Only estimates put some other structures of this formula higher, so one may still be lower. They rest partly on a stored DFT result in the DFT code's r²SCAN+rVV10, shifted by a fit to the scale of the DFT code's r²SCAN, and partly on a structure that a learned potential relaxed, and DFT didn't.", "At its size, the gap in r²SCAN is typically 20 to 40% too narrow, by our tests, and can be under half the real one."]}, "run_times": {"this_property": ["HSE06 single point (8 atoms, 72 k-points): 21 s on 16 vCPUs (AMD EPYC).", "r²SCAN DFPT permittivity and Born charges with their ground state (8 atoms, 200 k-points, further k-points of its own for the field's response): 65 s on 16 vCPUs (AMD EPYC).", "pydefect, image-charge correction: 2 s on 4 vCPUs (AMD EPYC).", "HSE06 ΔSCF core-level binding energy from a ground state and a spin-polarised core-hole run (64 atoms, 9 k-points): 25 min on 32 vCPUs (AMD EPYC).", "r²SCAN single point (8 atoms, 72 k-points): 6 s on 4 vCPUs (AMD EPYC).", "r²SCAN ΔSCF core-level binding energy from a ground state and a spin-polarised core-hole run (64 atoms, 9 k-points): 96 s on 16 vCPUs (AMD EPYC).", "Together these used 14 vCPU-hours."]}}